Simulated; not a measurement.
{"series": "added X (14.3 per nm², or 1 for each (1×1) cell of the unreconstructed face), on Mo(110), with half a layer of O in threefold hollows (2×1)", "what_changes": "the halogen X", "about": "These values are gathered from the members' own records, and the series may have further members that aren't given here. A pair of members is compared in the methods that have both. The methods disagree on it if two put it in opposite orders, each by more than any stated margin, and it's otherwise too close to tell if one is within that margin. Signs are counted likewise. A percentage is null where the mean size is within the margin. Agreement between methods doesn't show that they're right.", "quantities": [{"quantity": "the mean energy of 1/2 X₂(g) → X(surface), in eV", "methods_and_checks": ["r²SCAN+rVV10, on the lowest structures that a search on learned potentials and DFT's relaxations found. A mean or a change counts from the starting surface. RPBE and rev-vdW-DF2 are single points on the r²SCAN+rVV10 structures and lattice, and of those only rev-vdW-DF2 has dispersion. The cell keeps the untreated lattice, so a modified layer can be strained. Energies have no zero-point, thermal or spin–orbit terms, and none is a barrier. Against measurements, r²SCAN+rVV10 overbound atoms on metals by a mean 12% of their bonds (28% for halogens), where RPBE erred by 5%, and its shifts of levels were off by 38%. Both missed our marks."], "members": [{"member": "F", "note": "Back bonds broken in the cell: 24. Added atoms that lie beneath a neighbour: 0. The starting surface's adsorbed O counts among its own atoms, so an O's hop to another site also breaks back bonds. Atoms other than H, N, O, S and halogens that lie over 1.2 Å from the starting places that they best match: 4 Mo (up to 4.9 Å; 4 lifted by over 1.5 Å, and at most 2.1). New bonds among the surface's own atoms: 20 Mo–O and 8 Mo–Mo.", "r²SCAN+rVV10": -3.58, "RPBE": -2.95, "rev-vdW-DF2": -3.34}, {"member": "Cl", "note": "Back bonds broken in the cell: 23. Added atoms that lie beneath a neighbour: 3. The starting surface's adsorbed O counts among its own atoms, so an O's hop to another site also breaks back bonds. Atoms other than H, N, O, S and halogens that lie over 1.2 Å from the starting places that they best match: 3 Mo (up to 7.0 Å; 3 lifted by over 1.5 Å, and at most 5.6). New bonds among the surface's own atoms: 12 Mo–O and 2 Mo–Mo.", "r²SCAN+rVV10": -1.74, "RPBE": -1.12, "rev-vdW-DF2": -1.54}], "agreement": {"margin": 0.03, "all methods": {"on_each_member's_sign": {"agree": 2, "disagree": 0}, "on_each_pair's_order": {"agree": 1, "disagree": 0}}, "RPBE against r²SCAN+rVV10": {"on_each_member's_sign": {"agree": 2, "disagree": 0}, "on_each_pair's_order": {"agree": 1, "disagree": 0}, "mean_difference": 0.625, "mean_absolute_difference_as_percent_of_the_mean_size": 23.5, "mean_absolute_difference_in_changes_between_members_as_percent_of_their_mean_size": 0.5}, "rev-vdW-DF2 against r²SCAN+rVV10": {"on_each_member's_sign": {"agree": 2, "disagree": 0}, "on_each_pair's_order": {"agree": 1, "disagree": 0}, "mean_difference": 0.22, "mean_absolute_difference_as_percent_of_the_mean_size": 8.3, "mean_absolute_difference_in_changes_between_members_as_percent_of_their_mean_size": 2.2}}}, {"quantity": "the change of the work function, in eV", "methods_and_checks": ["r²SCAN+rVV10, on the lowest structures that a search on learned potentials and DFT's relaxations found. A mean or a change counts from the starting surface. RPBE and rev-vdW-DF2 are single points on the r²SCAN+rVV10 structures and lattice, and of those only rev-vdW-DF2 has dispersion. The cell keeps the untreated lattice, so a modified layer can be strained. Energies have no zero-point, thermal or spin–orbit terms, and none is a barrier. Against measurements, r²SCAN+rVV10 overbound atoms on metals by a mean 12% of their bonds (28% for halogens), where RPBE erred by 5%, and its shifts of levels were off by 38%. Both missed our marks. A rebuilt layer's shift of levels depends on the structure that its search ended in, which all the methods share. In 76 such layers a second search moved it by a mean 22% (0.24 eV) in r²SCAN+rVV10, and by up to 2 eV, with a change of sign. It moved 78 plain overlayers' shifts by a mean 4%, and seven of those by 0.05 to 0.5 eV."], "members": [{"member": "F", "r²SCAN+rVV10": 1.58, "RPBE": 1.46, "rev-vdW-DF2": 1.4}, {"member": "Cl", "r²SCAN+rVV10": 1.19, "RPBE": 1.06, "rev-vdW-DF2": 0.81}], "agreement": {"margin": 0.03, "all methods": {"on_each_member's_sign": {"agree": 2, "disagree": 0}, "on_each_pair's_order": {"agree": 1, "disagree": 0}}, "RPBE against r²SCAN+rVV10": {"on_each_member's_sign": {"agree": 2, "disagree": 0}, "on_each_pair's_order": {"agree": 1, "disagree": 0}, "mean_difference": -0.125, "mean_absolute_difference_as_percent_of_the_mean_size": 9.0, "mean_absolute_difference_in_changes_between_members_as_percent_of_their_mean_size": 2.6}, "rev-vdW-DF2 against r²SCAN+rVV10": {"on_each_member's_sign": {"agree": 2, "disagree": 0}, "on_each_pair's_order": {"agree": 1, "disagree": 0}, "mean_difference": -0.28, "mean_absolute_difference_as_percent_of_the_mean_size": 20.2, "mean_absolute_difference_in_changes_between_members_as_percent_of_their_mean_size": 51.3}}}, {"quantity": "the energy to take off MoO₂X₂(g), in eV", "methods_and_checks": ["r²SCAN+rVV10. Each value is one local removal from the lowest structure that a search found, with ligands from within 5 Å. What stays behind was only relaxed, so a value is an upper bound, and can jump by several eV between members with the atom that was within reach and how well its hole heals. All the methods share those structures, so their agreement doesn't make such a jump a trend in etching. None has been checked against a measurement. RPBE and rev-vdW-DF2 are single points on the r²SCAN+rVV10 structures and lattice, and of those only rev-vdW-DF2 has dispersion. The cell keeps the untreated lattice, so a modified layer can be strained. Energies have no zero-point, thermal or spin–orbit terms, and none is a barrier."], "members": [{"member": "F", "note": "Bonds cut: 7 Mo–O, 2 Mo–F and 5 Mo–Mo. It had 3 of its 4 ligands, and took 1 from other atoms. Its own record lists a doubt.", "r²SCAN+rVV10": 4.55, "RPBE": 1.33, "rev-vdW-DF2": 3.86}, {"member": "Cl", "note": "Bonds cut: 6 Mo–O, 2 Mo–Mo and 3 Mo–Cl. It had 3 of its 4 ligands, and took 1 from other atoms.", "r²SCAN+rVV10": 3.14, "RPBE": 0.63, "rev-vdW-DF2": 2.78}], "agreement": {"margin": 0.03, "all methods": {"on_each_member's_sign": {"agree": 2, "disagree": 0}, "on_each_pair's_order": {"agree": 1, "disagree": 0}}, "RPBE against r²SCAN+rVV10": {"on_each_member's_sign": {"agree": 2, "disagree": 0}, "on_each_pair's_order": {"agree": 1, "disagree": 0}, "mean_difference": -2.87, "mean_absolute_difference_as_percent_of_the_mean_size": 74.5, "mean_absolute_difference_in_changes_between_members_as_percent_of_their_mean_size": 50.4}, "rev-vdW-DF2 against r²SCAN+rVV10": {"on_each_member's_sign": {"agree": 2, "disagree": 0}, "on_each_pair's_order": {"agree": 1, "disagree": 0}, "mean_difference": -0.525, "mean_absolute_difference_as_percent_of_the_mean_size": 13.7, "mean_absolute_difference_in_changes_between_members_as_percent_of_their_mean_size": 23.4}}}, {"quantity": "the energy to take off MoOX₄(g), in eV", "methods_and_checks": ["r²SCAN+rVV10. Each value is one local removal from the lowest structure that a search found, with ligands from within 5 Å. What stays behind was only relaxed, so a value is an upper bound, and can jump by several eV between members with the atom that was within reach and how well its hole heals. All the methods share those structures, so their agreement doesn't make such a jump a trend in etching. None has been checked against a measurement. RPBE and rev-vdW-DF2 are single points on the r²SCAN+rVV10 structures and lattice, and of those only rev-vdW-DF2 has dispersion. The cell keeps the untreated lattice, so a modified layer can be strained. Energies have no zero-point, thermal or spin–orbit terms, and none is a barrier."], "members": [{"member": "F", "note": "Bonds cut: 5 Mo–Mo, 3 Mo–O and 4 Mo–F. It had 4 of its 5 ligands, and took 1 from other atoms.", "r²SCAN+rVV10": 3.78, "RPBE": 0.57, "rev-vdW-DF2": 2.95}, {"member": "Cl", "note": "Bonds cut: 3 Mo–O, 2 Mo–Mo and 4 Mo–Cl. It had 4 of its 5 ligands, and took 1 from other atoms.", "r²SCAN+rVV10": 3.06, "RPBE": 0.86, "rev-vdW-DF2": 2.37}], "agreement": {"margin": 0.03, "all methods": {"on_each_member's_sign": {"agree": 2, "disagree": 0}, "on_each_pair's_order": {"agree": 0, "disagree": 1}}, "RPBE against r²SCAN+rVV10": {"on_each_member's_sign": {"agree": 2, "disagree": 0}, "on_each_pair's_order": {"agree": 0, "disagree": 1}, "mean_difference": -2.71, "mean_absolute_difference_as_percent_of_the_mean_size": 79.1, "mean_absolute_difference_in_changes_between_members_as_percent_of_their_mean_size": 140.3}, "rev-vdW-DF2 against r²SCAN+rVV10": {"on_each_member's_sign": {"agree": 2, "disagree": 0}, "on_each_pair's_order": {"agree": 1, "disagree": 0}, "mean_difference": -0.76, "mean_absolute_difference_as_percent_of_the_mean_size": 22.2, "mean_absolute_difference_in_changes_between_members_as_percent_of_their_mean_size": 19.4}}}]}